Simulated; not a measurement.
{"formula": "Ba2VO4", "space_group": "Pnma", "property": "dielectric response", "method": {"name": "r²SCAN+U (U = 1 eV on V) finite displacements for the vibrations and the Born charges, by forces and Berry phases, and HSE06 perturbation theory for the electronic permittivity, at 0 K, in its magnetic order", "program": "dft", "known_error": "In our tests of this method on magnetic insulators in which HSE06 gave a value, most of them with a U, the electronic permittivity was typically 5% from the measured one (12 crystals, whose mean errors reached 10%), and the static one typically 7% (15, many measured at room temperature, whose mean errors reached 21%)."}, "notes": ["Perturbation theory here doesn't take r²SCAN with spin, so the electronic permittivity is HSE06's, on the same structure.", "The indices and the reflectance, at normal incidence, hold well below the gap and above the vibrations, and the polarisability is by Clausius and Mossotti's relation. A single permittivity is a mean over directions, and the single index and the reflectance follow from the mean electronic permittivity. The principal indices are listed lowest first, and the birefringence is their spread.", "Tensors have x along a and y in the plane of a and b, and a Born tensor is that of the atom at its site's listed position, with a row for each direction of the field. An element's sites are numbered in the structure's order.", "The listed frequencies are harmonic, at Γ and transverse, with each degenerate set given once, and a negative one is imaginary. Stability away from Γ wasn't calculated.", "The remaining notes are on the crystal's structure and ground state.", "r²SCAN+U can choose the wrong magnetic order, or give one to a crystal that really has none.", "A U can give moments to a compound with one d electron that really has none, as it does the metal SrVO₃, and VO₂, whose ions really pair."], "caution": "Some of these results are doubtful; see the notes after them.", "values": {"static_permittivity": null, "electronic_permittivity": 3.75, "ionic_permittivity": null, "refractive_index": 1.94, "principal_refractive_indices": [1.896, 1.942, 1.967], "birefringence": 0.071, "reflectance_below_the_gap": 0.102, "electronic_polarisability_Å3_per_formula_unit": 13.7, "static_permittivity_tensor": null, "electronic_permittivity_tensor": [[3.87, 0, 0], [0, 3.77, 0], [0, 0, 3.59]], "born_charges_e": [{"site": "Ba1", "mean": 2.93, "tensor": [[2.84, 0, 0.01], [0, 2.75, 0], [0.18, 0, 3.19]]}, {"site": "Ba2", "mean": 2.74, "tensor": [[3.24, 0, -0.04], [0, 2.67, 0], [0.05, 0, 2.31]]}, {"site": "V", "mean": 3.73, "tensor": [[3.89, 0, -0.04], [0, 4.38, 0], [-0.13, 0, 2.91]]}, {"site": "O1", "mean": -2.28, "tensor": [[-2.12, 0, -0.49], [0, -1.74, 0], [-0.54, 0, -2.97]]}, {"site": "O2", "mean": -2.34, "tensor": [[-3.96, 0, -0.06], [0, -1.58, 0], [-0.15, 0, -1.47]]}, {"site": "O3", "mean": -2.39, "tensor": [[-1.95, 0.48, -0.39], [0.51, -3.23, 0.7], [-0.27, 0.82, -1.99]]}], "infrared_active_frequencies_cm-1": [20, 55, 64, 73, 101, 103, 110, 118, 118, 146, 152, 154, 161, 168, 182, 190, 250, 270, 287, 305, 312, 330, 332, 357, 635, 653, 679, 706, 706, 769, 777], "permittivity_that_each_adds": null, "other_optical_frequencies_cm-1": [-34, -23, 45, 53, 55, 55, 58, 64, 86, 87, 87, 92, 94, 95, 109, 110, 124, 131, 133, 137, 140, 147, 153, 157, 165, 170, 178, 182, 199, 239, 248, 263, 268, 274, 304, 306, 318, 322, 330, 373, 384, 603, 632, 649, 649, 664, 693, 707, 772, 774], "highest_polar_longitudinal_frequency_cm-1": 806}, "structure": {"cell": {"a": 7.691, "b": 5.982, "c": 10.444}, "sites": [["Ba", "4c", 0.0007, 0.25, 0.1958], ["Ba", "4c", 0.152, 0.25, 0.5735], ["V", "4c", 0.2175, 0.25, 0.9209], ["O", "4c", 0.3225, 0.25, 0.0767], ["O", "4c", 0.4867, 0.25, 0.589], ["O", "8d", 0.2033, 0.0031, 0.3539]], "relaxed_in": "r²SCAN+U (U = 1 eV on V)", "starting_structure": "a guess, made by putting other elements into another crystal's structure, and relaxing or resizing it with learned potentials"}, "ground_state": {"method": "r²SCAN+U", "program": "dft", "energy_above_hull_meV_per_atom": 6, "magnetic_order": "ferromagnetic", "kind_of_order_is_decided_in_this_method": false}, "notes_on_the_results": {"notes": ["The static permittivity is too unsure to count as a result. A vibration at Γ is imaginary, at 34i cm⁻¹, so in r²SCAN+U the crystal would distort, unless zero-point motion or heat holds it. The ions' response holds only at a minimum. Moving the atoms along the vibration at 34i cm⁻¹ would lower the space group to P2_12_12_1. As calculated, the static permittivity would be 15.0 along a, 152 along b and 17.0 along c, with a mean of 61.2.", "The lowest optical vibration's kinetic energy is 51% O and 45% Ba, and the highest one's 94% O.", "By site, the lowest vibration's kinetic energy is 42% O2, 24% Ba1 and 21% Ba2.", "Where the gap without exact exchange is narrow or closed, as it is here, HSE06's electronic permittivity can be far off.", "The structure's symmetry forbids piezoelectricity.", "For comparison, the crystal was relaxed again and calculated wholly in PBEsol, with a U of 2.4 eV on V. Its volume there is 2.5% smaller. Its gap on the k-mesh is then 0.97 eV. That gives a mean electronic permittivity of 4.52 and no firm static one, with the lowest vibration at 43i cm⁻¹. That relaxation, and any run in PBEsol with phonons or Berry phases, count in this record's times, but not in its values.", "The remaining notes are on the crystal's structure and ground state.", "The crystal lies 6 meV per atom above another structure of this formula, one from the Materials Project in space group P2_1/c.", "The lowest calculated mixture of competing phases rests on the fitted energy of V, with which that metal's compounds are usually off by 0.1 eV for each of its atoms, and seldom by over 0.3. Alloys and other metal-rich compounds of V are left out in r²SCAN+U, and one of them might lower the mixture.", "The magnetic order is undecided, since the lowest states are too close to rank with confidence.", "The gap depends on the order: in r²SCAN+U and on the same k-points, another state, with opposed spins and no net moment, has a gap that is 0.12 eV wider."]}, "run_times": {"this_property": ["r²SCAN+U finite-difference Γ-point phonons with their ground state, 2 runs (28 atoms, spin-polarised): 13 min (48 k-points) and 49 min (200 k-points) on 16 vCPUs (AMD EPYC).", "r²SCAN+U single point with Berry-phase polarisation, 27 runs (28 atoms, 140 k-points, spin-polarised): 35 s to 2.6 min each on 16 vCPUs (AMD EPYC), summing to 47 min.", "HSE06 single point (28 atoms, 24 k-points, spin-polarised): 12 min on 16 vCPUs (AMD EPYC).", "HSE06 DFPT permittivity and Born charges with their ground state (28 atoms, 24 k-points, further k-points of its own for the field's response, spin-polarised): 12 min on 32 vCPUs (AMD EPYC).", "PBEsol+U single point, 2 runs (28 atoms, 24 k-points, spin-polarised): 22 to 25 s each on 4 vCPUs (AMD EPYC).", "PBEsol+U single point, 2 runs (28 atoms, spin-polarised): 17 s (80 k-points) and 23 s (96 k-points) on 16 vCPUs (AMD EPYC).", "PBEsol+U search for the lowest filling of the orbitals (28 atoms, 8 k-points, spin-polarised, light settings): 6.0 min on 4 vCPUs (AMD EPYC).", "PBEsol+U relaxation (28 atoms, 54 k-points, spin-polarised, 7 steps): 32 s on 16 vCPUs (AMD EPYC).", "PBEsol+U single point with band energies, 2 runs (28 atoms, 80 k-points, spin-polarised): 25 s (bands at 24 k-points) and 50 s (bands at 75 k-points) on 16 vCPUs (AMD EPYC).", "PBEsol+U DFPT Γ-point phonons, permittivity and Born charges with their ground state (28 atoms, 48 k-points, further k-points of its own for the field's response, spin-polarised): 5.3 min on 16 vCPUs (AMD EPYC).", "Together these used 41 vCPU-hours."]}}